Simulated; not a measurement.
{"subject": "Segregation of Ti to the coincidence interface of Rh(111) with Al-terminated α-Al2O3(0001)", "series": ["Guests at the coincidence interface of Rh(111) with Al-terminated α-Al2O3(0001), in which the guest changes", "Ti at the interfaces of Rh (fcc), in which the other material or the faces that meet changes"], "method": "Plane-wave PAW r²SCAN, at a cutoff of 540 eV, with no spin–orbit coupling, zero-point energy or entropy. The periodic cell has 164 sites and one guest for every 0.75 nm² of the interface, 9.3 Å from its images. Its size is fixed, and its second interface, whose atoms are held, is 15.2 Å away across the Rh. The learned potential PET-MAD proposed forms at the interface from 19 starts. r²SCAN relaxed 6 of those forms, mostly the likeliest to be lowest. The perfect crystal, in a cell of 108 sites, was searched likewise. The starts had the guest both on sites and in holes, and an atom that it replaces goes to the perfect crystal. One of the forms at the interface came instead from our search for this guest's hops. A guest beside a vacancy wasn't tried, and a large one may lie lower there. Nor was it tried on the sites of the Al2O3 or inside that, where it may lie lower. Relaxations ran to 0.015 eV/Å, looser than the program's default, on 6 k-points with a Gaussian smearing of 0.25 eV. Each energy is a single point on 33 k-points, at a smearing of 0.15 eV, with a search for lower electronic states, extrapolated to no smearing. In those the program solves a few k-points and interpolates to the rest, which isn't its default, and the search's trials take a coarser mesh. The other cells' meshes are about as dense. The other methods are such single points on r²SCAN's lowest structures, scaled to their own volume of Rh: PBEsol (510 eV, lengths × 0.9943) and RPBE (510 eV, lengths × 1.0142). Neighbours are an element's atoms up to 1.25 times as far as its nearest. A Bader charge is left out where the program warned that the basins are ill-defined. A segregation energy is a form's energy less that of the guest's lowest form in the perfect crystal, so a negative one means that the interface binds it. Whether the guest would dissolve or precipitate isn't tested.", "known_errors": "In our tests on 6 cases at interfaces, twice the area moved the lowest segregation energy by 0.04 eV on average (8% of the mean size, and at most 0.11 eV), and the change in the work of separation by 0.07 eV on average (8% of the mean size, and at most 0.18 eV). Harder searches on other potentials found a form over 0.05 eV lower, in the bulk or at the interface, in none of 20 random cases, and on the faces in 4 of 20. None of those tests had a compound wire or SiO2. ", "lab_check": "Too few measurements could be compared to pass or fail our segregation energies at interfaces. Against the only one, a loosely measured enthalpy at Al's interface with Al₂O₃, r²SCAN bound the guest too weakly, by 57% of the measured size.", "clean_interface": {"method": "r²SCAN", "surface_cells_of_wire_and_partner": [3, 1], "angle_between_their_shortest_lattice_vectors_deg": 30.0, "wire_strain_percent": 0, "partner_principal_strains_percent": [-2.2, -2.2], "wire_thickness_A": 15.2, "partner_thickness_A": 9.7, "wire_atoms_in_a_full_layer": 12, "wire_atoms_added_at_the_interface": 0, "wires_outer_layers": [{"atoms": 12, "spacing_from_the_partners_first_layer_A": 1.94}], "pairs_across_the_interface": {"Rh-Al": {"shortest_A": 2.54, "within_3.16_A": {"pairs_per_nm2": 16.0, "mean_A": 2.54}}, "Rh-O": {"shortest_A": 2.33, "within_2.5_A": {"pairs_per_nm2": 16.0, "mean_A": 2.33}}}, "work_of_separation_J_m2": 1.43, "work_of_parting_one_layer_within_the_wire_J_m2": 4.7, "found_by": "learned potentials' searches over translations and the number of the wire's atoms, with the lowest forms relaxed in r²SCAN. The orientation and termination were chosen, and the interface was kept sharp.", "works_between_the_materials": "They're of this form in a slab with the oxide's far face bare, since a second interface raises them."}, "doubts": ["Some of these results are doubtful; see the notes after them."], "in_the_perfect_crystal": [{"form": "in place of Rh", "r²SCAN": {"site_without_the_guest": {"neighbours": "12 Rh at a mean 2.69 Å", "Voronoi_volume_A3": 13.7}, "guest_to_neighbours_A": {"Rh": [2.67, 2.68, 2.68, 2.68, 2.68, 2.68, 2.68, 2.68, 2.68, 2.68, 2.68, 2.68]}, "guest_Voronoi_volume_A3": 13.5, "largest_move_of_the_host_A": 0.03, "guest_Bader_charge_e": 1.56}}], "at_the_interface": [{"form": "in place of Rh, 3.1 Å from the plane", "such_places_per_nm2": 5.33, "r²SCAN": {"site_without_the_guest": {"neighbours": "12 Rh at a mean 2.68 Å", "Voronoi_volume_A3": 13.5}, "guest_to_neighbours_A": {"Rh": [2.6, 2.61, 2.61, 2.66, 2.66, 2.66, 2.67, 2.67, 2.67, 2.71, 2.71, 2.71]}, "guest_Voronoi_volume_A3": 13.3, "largest_move_of_the_host_A": 0.03, "segregation_energy_eV": -0.39}}, {"form": "in place of Rh, 3.2 Å from the plane", "such_places_per_nm2": 5.33, "r²SCAN": {"site_without_the_guest": {"neighbours": "12 Rh at a mean 2.68 Å", "Voronoi_volume_A3": 13.5}, "guest_to_neighbours_A": {"Rh": [2.61, 2.61, 2.61, 2.66, 2.66, 2.66, 2.67, 2.67, 2.67, 2.7, 2.71, 2.71]}, "guest_Voronoi_volume_A3": 13.3, "largest_move_of_the_host_A": 0.03, "segregation_energy_eV": -0.39}}, {"form": "in place of Rh, 3.1 Å from the plane (the roomiest site)", "such_places_per_nm2": 5.33, "r²SCAN": {"site_without_the_guest": {"neighbours": "12 Rh at a mean 2.70 Å", "Voronoi_volume_A3": 13.8}, "guest_to_neighbours_A": {"Rh": [2.67, 2.67, 2.67, 2.67, 2.67, 2.67, 2.67, 2.67, 2.67, 2.73, 2.73, 2.73]}, "guest_Voronoi_volume_A3": 13.7, "largest_move_of_the_host_A": 0.02, "segregation_energy_eV": -0.32}}, {"form": "in place of Rh, 1.0 Å from the plane (the tightest site)", "such_places_per_nm2": 15.99, "r²SCAN": {"site_without_the_guest": {"neighbours": "1 O at a mean 2.33 Å, 1 Al at a mean 2.54 Å and 9 Rh at a mean 2.69 Å", "Voronoi_volume_A3": 13.5}, "guest_to_neighbours_A": {"O": [2.1], "Rh": [2.54, 2.55, 2.61, 2.62, 2.66, 2.67, 2.77, 2.85, 2.85], "Al": [2.7]}, "guest_Voronoi_volume_A3": 13.1, "largest_move_of_the_host_A": 0.17, "guest_Bader_charge_e": 1.6, "segregation_energy_eV": -0.03}}, {"form": "interstitial, 0.3 Å from the plane, towards the Al2O3", "such_places_per_nm2": 5.33, "r²SCAN": {"nearest_site_of_the_clean_cell_A": 1.8, "guest_to_neighbours_A": {"O": [1.95, 1.95, 1.95], "Rh": [2.33, 2.33, 2.33]}, "guest_Voronoi_volume_A3": 10.1, "largest_move_of_the_host_A": 0.41, "segregation_energy_eV": 0.89}}], "lowest_form": {"segregation_energy_eV": {"r²SCAN": -0.39, "PBEsol": -0.39, "RPBE": -0.38}, "agreement": "The methods agree on the sign. In r²SCAN, PBEsol and RPBE the interface binds the guest. They span 0.01 eV, or 3% of the largest."}, "cohesion": {"method": "The cell is parted between its two materials by 13 Å of vacuum, with a dipole correction, and relaxed. The change in the work of separation is the guest's energy on the faces less that in its lowest form at the interface (Rice and Wang's measure), so a positive one strengthens it and a negative one embrittles it. This is ideal brittle parting, with no plasticity, and it matters only as far as the guest gathers there. r²SCAN relaxed 1 of the potential's forms on the faces. The two materials stay joined at the cell's second interface.", "lab_check": "This sort missed its lab check, of the sign of a guest's effect on adhesion. With the guest in the lowest form that counted on either face, r²SCAN (in some cases r²SCAN+rVV10) had the right sign in 12 of 13 cases where it lowers a measured adhesion, and in 6 of 11 where it raises one (3 of 11 before we found values on oxides' faces unsound, and stopped counting them). With the guest kept on the wire's face those were 9 of 13 and 9 of 11. Most of the measurements are loose, and a bare face can be far more reactive than a real one.", "doubts": ["Some of these results are doubtful; see the notes after them."], "with_the_guest_on_the_face_of_the_wire": {"form": "in place of Rh, 2.1 Å beneath the outermost plane of the face of Rh", "r²SCAN": {"site_without_the_guest": {"neighbours": "12 Rh at a mean 2.68 Å", "Voronoi_volume_A3": 13.5}, "guest_to_neighbours_A": {"Rh": [2.58, 2.58, 2.58, 2.66, 2.66, 2.66, 2.66, 2.66, 2.66, 2.74, 2.74, 2.74]}, "guest_Voronoi_volume_A3": 13.3, "largest_move_of_the_host_A": 0.03, "guest_Bader_charge_e": 1.57, "change_in_work_function_eV": -0.06, "segregation_energy_eV": -0.45}, "change_in_work_of_separation_eV_per_guest": {"r²SCAN": -0.06, "PBEsol": -0.04, "RPBE": -0.03}, "at_this_coverage": {"r²SCAN": {"J_m2": -0.01, "percent_of_the_clean_work": -0.9}}, "agreement": "In r²SCAN it lowers the work of this parting, which may not be the easiest. In PBEsol and RPBE the value is within 0.05 eV of zero. They span 0.03 eV, or 50% of the largest."}, "with_the_guest_on_the_face_of_the_other_material": "No value is given. In this cell a guest there can trade electrons with the wire, through the second interface, which it couldn't once they were parted. ", "notes_on_the_results": {"doubts": ["In r²SCAN, on the faces, the cell without the guest is magnetic, which may be an artefact."]}}, "structure": {"about": "The lowest form at the interface, relaxed in r²SCAN, in Å, from the guest outwards. The interface is normal to z.", "cell": [[8.062, 4.655, 0.0], [-8.062, 4.655, 0.0], [0.0, 0.0, 24.9]], "atoms": "Ti 0.00 0.00 0.00; Rh -0.07 1.53 2.11; Rh 1.36 -0.71 2.11; Rh -1.29 -0.82 2.11; Rh -1.33 2.31 -0.07; Rh -1.33 -2.31 -0.07; Rh 2.66 0.00 -0.07; Rh -2.67 0.00 -0.03; Rh 1.33 2.31 -0.03; Rh 1.34 -2.31 -0.03; Rh -1.34 0.77 -2.23; Rh 0.00 -1.55 -2.23; Rh 1.34 0.77 -2.23; Rh 2.75 1.50 2.13; Rh -2.68 1.63 2.13; Rh -0.07 -3.13 2.13; Rh -2.68 -1.55 -2.22; Rh 0.00 3.10 -2.22; Rh 2.69 -1.55 -2.22; Rh 3.97 -0.82 2.12; Rh -1.28 3.85 2.12; Rh -2.69 -3.03 2.12; Rh 0.00 -4.65 -0.05; Rh 4.03 2.33 -0.05; Rh -4.03 2.33 -0.05; Rh -4.03 0.78 -2.23; Rh 1.34 -3.88 -2.23; Rh 2.69 3.10 -2.23; Rh 4.03 0.78 -2.23; Rh -1.34 -0.77 -4.43; Rh 0.00 1.55 -4.43; Rh 1.34 -0.77 -4.43; Rh -4.11 -0.82 2.13; O -1.26 -0.86 4.48; O -0.11 1.52 4.48; O 1.37 -0.66 4.48; Al -2.68 0.00 4.07; Al 1.34 -2.32 4.07; Al 1.34 2.33 4.07; Rh -5.37 0.00 -0.07; Rh 5.38 0.00 -0.03; Rh -2.70 1.56 -4.45; Rh 2.70 1.56 -4.45; Rh 0.00 -3.11 -4.45; Al 0.00 0.00 5.45; O -0.12 -3.13 4.46; O -2.65 1.67 4.46; O 2.77 1.46 4.46; Rh -5.30 1.51 2.13; O -2.65 -2.98 4.46; O -1.26 3.79 4.46; O 3.91 -0.80 4.46; Rh 5.37 -1.55 -2.23; Rh -1.34 3.87 -4.43; Rh -2.68 -3.10 -4.43; Rh 4.03 -0.77 -4.43; Rh 2.68 -3.10 -4.43; Rh -4.03 -0.77 -4.43; Rh 1.35 3.87 -4.43; O -4.15 -0.80 4.46; Al -1.34 -2.32 5.70; Al -1.34 2.33 5.70; Al 2.69 0.00 5.70; Rh 0.00 0.00 -6.62; Al 5.38 0.00 4.07; O -1.26 0.72 6.63; O 0.01 -1.45 6.63; O 1.26 0.73 6.64; O -5.29 1.47 4.46; Rh -6.72 -0.69 2.13; Rh 6.72 0.77 -2.23; Al -4.03 2.33 5.44; Al 0.00 -4.65 5.44; Al -4.03 -2.33 5.44; Rh -2.69 0.00 -6.64; Rh 1.34 2.33 -6.64; Rh 1.35 -2.33 -6.64; Rh -1.34 -2.33 -6.65; Rh -1.34 2.33 -6.65; Rh 2.69 0.00 -6.65; O -2.77 -1.59 6.63; O 0.01 3.20 6.63; O 2.77 -1.61 6.63; O -4.02 0.87 6.62; O 1.26 -3.92 6.62; O 2.77 3.05 6.62; O 4.04 0.87 6.63; Al -5.37 0.00 5.70; Al -2.69 0.00 7.56; Al 1.35 -2.33 7.56; Al 1.35 2.33 7.56; Al 0.00 0.00 8.05; O -6.68 -0.66 4.46; Rh -4.03 2.33 -6.62; Rh 0.00 -4.65 -6.62; Rh 4.03 2.33 -6.62; Rh 5.38 0.00 -6.64; Rh -5.37 0.00 -6.65; O 5.29 -1.59 6.63; Rh 0.00 -1.54 -8.81; Rh -1.33 0.77 -8.81; Rh 1.33 0.77 -8.81; O -1.44 -0.74 8.84; O 1.37 -0.88 8.84; O 0.09 1.62 8.84; Al 5.38 0.00 7.56; Al -4.03 -2.33 8.04; Al 4.03 -2.33 8.04; O -2.67 1.45 8.83; O 0.09 -3.03 8.83; O 2.59 1.59 8.83; Rh -2.70 -1.56 -8.81; Rh 0.00 3.12 -8.81; Rh 2.70 -1.56 -8.81; O 6.80 0.72 6.63; O -3.95 -0.70 8.83; O 2.59 -3.07 8.83; O 1.37 3.77 8.83; Rh -4.03 0.79 -8.81; Rh 2.70 3.10 -8.81; Rh 1.33 -3.88 -8.81; Rh 4.03 0.79 -8.81; O 4.12 -0.70 8.83; Al -1.34 -2.33 9.89; Al -1.34 2.33 9.89; Al 2.69 0.00 9.89; Rh 5.36 -1.56 -8.82; O 5.40 1.45 8.83; Al -2.68 0.00 10.14; Al 1.35 -2.33 10.14; Al 1.35 2.33 10.14; O 6.62 -0.74 8.83; Rh -1.35 -0.78 -10.98; Rh 1.36 -0.78 -10.98; Rh 0.00 1.56 -10.98; Rh 6.73 0.77 -8.81; O -1.38 0.84 11.01; O -0.04 -1.61 11.01; O 1.42 0.78 11.01; Al -5.37 0.00 9.89; Al -8.06 0.00 8.04; Rh 0.00 -3.09 -10.98; Rh -2.67 1.55 -10.98; Rh 2.68 1.54 -10.98; O -2.61 -1.55 11.01; O 2.65 -1.48 11.01; O -0.04 3.04 11.01; Al 5.38 0.00 10.14; Al 0.00 0.00 11.60; Rh -2.67 -3.11 -10.98; Rh -1.35 3.87 -10.98; Rh -4.03 -0.76 -10.98; Rh 4.03 -0.76 -10.98; O -1.38 -3.81 11.01; O -2.61 3.10 11.01; O 3.99 0.71 11.01; O -4.07 0.71 11.01; Rh -5.38 1.55 -10.98; O -5.41 -1.48 11.01; Al -4.03 -2.33 11.60; Al 4.03 -2.33 11.60; O -6.64 0.78 11.01; Rh -6.71 -0.78 -10.98; Al -8.06 0.00 11.60"}, "notes_on_the_results": {"doubts": ["Some forms at the interface were set aside, since their host stayed below the clean cell's energy without the guest. So that cell isn't its own lowest form.", "A form at the interface that relaxed about 0.1 eV lower isn't counted, since in it the host took a lower form of its own, whose gain isn't in that figure.", "In r²SCAN, at the interface, the cell without the guest is magnetic, which may be an artefact."]}, "run_times": ["relaxations with the learned potential PET-MAD, which propose the guest's sites, 3 runs (108 to 164 atoms): 91 to 181 s each on 16 vCPUs (AMD EPYC).", "r²SCAN relaxation, 13 runs (108 to 165 atoms): 121 to 1,201 s each on 8 vCPUs (AMD EPYC, Intel Xeon).", "r²SCAN single point, with a search for lower electronic states, in the DFT code, 3 runs (108 to 164 atoms): 40 to 174 s each on one H100.", "r²SCAN single point, with a search for lower electronic states, in the DFT code (108 atoms): 552 s on 16 vCPUs (AMD EPYC).", "PBEsol stresses of the perfect crystal, for its lattice, in the DFT code (1 atoms): 6 s on 16 vCPUs (AMD EPYC).", "PBEsol single point, with a search for lower electronic states, in the DFT code (108 atoms): 143 s on 16 vCPUs (AMD EPYC).", "PBEsol single point, with a search for lower electronic states, in the DFT code, 4 runs (108 to 164 atoms): 31 to 42 s each on one H200.", "RPBE stresses of the perfect crystal, for its lattice, in the DFT code (1 atoms): 5 s on 16 vCPUs (AMD EPYC).", "RPBE single point, with a search for lower electronic states, in the DFT code (108 atoms): 250 s on 16 vCPUs (AMD EPYC).", "RPBE single point, with a search for lower electronic states, in the DFT code, 3 runs (108 to 164 atoms): 22 to 61 s each on one H100.", "r²SCAN single point, with a search for lower electronic states, in the DFT code, 6 runs (164 to 165 atoms): 85 to 142 s each on one H200.", "RPBE single point, with a search for lower electronic states, in the DFT code, 2 runs (164 atoms): 33 to 51 s each on one H200.", "r²SCAN relaxation, 2 runs (164 atoms): 15 to 21 s each on one H200.", "r²SCAN relaxation (164 atoms): 219 s on 16 vCPUs (AMD EPYC).", "PBEsol single point, with a search for lower electronic states, in the DFT code (164 atoms): 54 s on one H100."]}